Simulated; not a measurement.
{"formula": "Ca2IrCuAl", "space_group": "Imm2", "property": "plasma frequency and Fermi velocity", "method": {"name": "r²SCAN", "program": "The DFT code and BoltzTraP2 26.3.1", "known_error": "In our tests on 28 metals, its plasma frequencies missed the measured ones by 13% in the median and were mostly too high, most of all in the magnets Fe and FeSn, at 1.7 and 2.6 times the measured."}, "notes": ["BoltzTraP2 interpolated the bands from 2189 irreducible k-points. The sums over the Fermi surface are at 300 K, without spin–orbit coupling. The plasma frequency is Drude's, unscreened. All electrons are taken to have one mean free path λ, which isn't calculated. Correlations that make electrons heavier are left out."], "values": {"plasma_frequency_eV": 4.34, "rms_fermi_velocity_1e5_m_per_s": 5.9, "resistivity_times_mean_free_path_1e-16_ohm_m2": 16.5, "lowest_plasma_frequency_eV": 2.91, "highest_plasma_frequency_eV": 5.98, "resistivity_times_mean_free_path_along_best_axis_1e-16_ohm_m2": 9.85, "resistivity_times_mean_free_path_along_worst_axis_1e-16_ohm_m2": 26.6}, "structure": {"cell": {"a": 4.172, "b": 9.072, "c": 5.462}, "sites": [["Ca", "4d", 0, 0.3041, 0], ["Ir", "2a", 0, 0, 0.2515], ["Cu", "2a", 0, 0, 0.7408], ["Al", "2b", 0, 0.5, 0.5156]], "relaxed_in": "r²SCAN", "starting_structure": "a calculated one from the Open Quantum Materials Database"}, "ground_state": {"method": "r²SCAN", "program": "dft", "energy_above_hull_meV_per_atom": 10, "magnetic_order": "none"}, "notes_on_the_results": {"notes": ["The plasma frequency is 5.98 eV along a, 3.52 along c and 2.91 along b, with a root mean square of 4.34. On their own k-mesh, these sums have 0.43 states per eV and atom at the Fermi level.", "The resistivity times λ is 9.85 × 10⁻¹⁶ Ω m² along a, 23.2 along c and 26.6 along b, with a harmonic mean of 16.5."]}, "run_times": {"this_property": ["r²SCAN single point with band energies, 5 runs (5 atoms, 480 k-points): from 19 s (bands at 313 k-points) to 35 s (bands at 320 k-points) on 4 vCPUs (AMD EPYC), summing to 2.3 min.", "r²SCAN single point with band energies, 2 runs (5 atoms, 480 k-points): 14 s (bands at 903 k-points) and 24 s (bands at 2,189 k-points) on 16 vCPUs (AMD EPYC).", "BoltzTraP2, band interpolation and Boltzmann transport, 4 runs (5 atoms, 3 bands): from 5 s (134 irreducible k-points) to 31 s (2,189 irreducible k-points) on 4 vCPUs, summing to 51 s.", "Together these used 23 vCPU-minutes."]}}